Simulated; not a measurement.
{"film": "amorphous In–Ga–Zn oxide (In:Ga:Zn = 4:1:1)", "defect": "one added H", "method": "Plane-wave PAW DFT in VASP 6.6.1, with the potentials In_d, Ga_d_GW, Zn, O and H, at 450 eV, in a periodic amorphous cell of about 72 metal atoms, made self-consistent at the one k-point (¼, ¼, ¼). Each run begins with a rough one in PBEsol, which in a charged cell gives a BRMIX warning, as it starts from neutral atoms. Every run is a single point at a structure that r²SCAN relaxed in our DFT code, in a cell that a learned potential had quenched. A defect's structure is a minimum from a search about one site. It needn't be the lowest there, nor its charge the stable one. The cell has one defect for about 100 O, and a uniform background cancels any charge. Its O are matched to the perfect film's by the least movement, which also names any vacant site, and a distance from the defect is from the nearest of that site and its H. r²SCAN and LAK are meta-GGAs, and HSE06 is a screened hybrid. A shift is a core electron's binding energy, as XPS sees it, less its element's mean in the perfect cell. An initial-state shift has no hole, and is that of the depth of r²SCAN's 1s level, for the metals too. A shift with the hole comes from the cost in total energy of taking an electron from one atom's O 1s, In 3d, Ga 2p or Zn 2p shell and out of the cell, while the valence electrons relax, without spin, and the atoms and the other core electrons are held. That cost less the 1s level's depth is set against its mean over eight O, or two atoms of that metal, drawn at random from the perfect cell, and the difference is added to the initial-state shift. A defect's cell is aligned with the perfect one on the levels of the half of the atoms that lie furthest from the defect. The atoms described are any hydroxyl's O, the nearest metal to any H on metal and, where electrons are trapped, the nearby metal or pair of metals whose spheres gain most s electrons in r²SCAN. Beside an H, those must also match the metals that hold the electrons in our DFT code. If that leaves no O or no metal, the most changed one is added, which is that within 4 Å whose 1s level the defect moves most, up or down. In, Ga and Zn count as bonded to O within 2.65, 2.35 and 2.5 Å, and to H within 2.45, 2.2 and 2.25, and H to O within 1.3.", "film's_making": "The film is modelled by 7 cubic, periodic and stoichiometric cells of 174 atoms, with no surface and no hydrogen of their own. A learned potential cooled each from a melt, at 10 K/ps from 1,900 to 700 K, at no pressure. 1 more of this film's cells was dropped for beginning to crystallise. r²SCAN relaxed the cells to zero pressure, though a cube keeps a shear stress of about 1 GPa, and aged them: it put a vacancy (neutral, and +2) or a proton at each O, or a hydride beside each metal atom, relaxed, undid that and relaxed again, and kept any form that was over 0.04 eV lower with no O–O or metal–metal bond. A wider search can still find lower ones. A sputtered or ALD film isn't made so, and its structure may differ.", "known_errors": "An initial-state shift can have the wrong sign beside a defect: in our first 450 or so defects, r²SCAN's hole added 0.4 to 1.0 eV at a hydroxyl, and took 0.3 to 1.0 eV from a metal with trapped electrons, 0.2 ± 0.1 from a hydride's metal and 0.1 ± 0.2 from an O beside a vacancy. Beside a charged defect that was alone, with no free carriers, the shifts would be roughly 0.2 eV higher for each positive charge and lower for each negative one, which can be 100% of them, and that isn't added. The few drawn atoms leave the zero of the shifts with a hole unsure by about 0.04 eV, or 8% of a shift of 0.5 eV. In five defects' cells, a cutoff of 600 eV or four k-points moved r²SCAN's shifts by at most 0.01 eV, or 2% of their mean size. Between gases, such shifts were within about 5% of those of PySCF with all electrons, though each metal had only two or three gases. No larger cell was tried, and no second code has repeated a film.", "lab_check": "Against hydroxyls' measured O 1s shifts in eight crystalline hydroxides and oxyhydroxides, r²SCAN's were 14% (0.16 eV) off on average, mostly too small, which passes our bar of 25%. LAK's and HSE06's were 12% off. In amorphous InGaZnO₄, ZnGa₂O₄ and ZnAl₂O₄, seven separations of O 1s from a metal's line, less the same in that metal's own oxide, were 92% (0.23 eV) off in r²SCAN, which misses that bar, though the sources themselves scatter by 0.1 to 0.3 eV. The shifts of metal–metal bonds in GaSe and InSe had the right sign and were 33% too small, but are too few for a test. No shift at a vacancy or a hydride was checked.", "series": "XPS shifts: added H atoms in amorphous In–Ga–Zn oxide (In:Ga:Zn = 4:1:1)", "cell": {"name": "cell 1, site 134", "atoms_with_no_defect": "In48 Ga12 Zn12 O102", "side_Å": 13.16, "film's_density_g/cm³": 6.37}, "charge": "−1", "hydrogen_is": "a hydroxyl", "atoms_within_4_Å_of_the_defect_or_described_below,_by_their_numbers_in_this_cell,_xyz_in_Å": "H 174: 0.00 0.00 0.00; O 120: 0.49 0.81 0.22; O 82: 0.90 -1.86 0.15; O 106: -1.75 1.47 -0.54; In 18: 1.62 0.00 1.75; In 19: 0.20 1.69 -1.79; O 143: -1.49 -1.44 -1.51; In 20: -2.71 -0.51 -0.08; In 4: -1.28 2.10 1.51; In 17: 2.38 -1.12 -1.19; O 134: -0.06 0.79 2.99; O 167: -2.46 0.18 1.95; O 81: 2.30 0.96 -2.02; O 96: 3.32 -0.23 0.48; In 14: -0.43 -3.24 -0.88; O 123: -1.00 -2.04 2.83; O 131: 2.03 -1.83 2.77; Ga 53: -1.31 -0.42 3.68; O 147: 2.39 1.74 2.69; In 0: -1.33 1.01 -4.08", "about_this_form": ["In r²SCAN this form's highest filled level lies over the conduction edge or within 0.3 eV of it, so in a larger cell the band may take its electrons.", "Its H is bonded as at charge +1, and metals nearby trap the two further electrons. Except in Ga-rich films with no In, such forms nearly always lie over their site's form at +1 in HSE06, even with the Fermi level at the conduction edge.", "The film doesn't go back once this defect is undone, so its changes include a lasting rearrangement."], "atoms": [{"line": "O 1s of atom 120", "is": "a hydroxyl's O", "neighbours_(and_how_many_O_each_metal_has)": "In at 2.07 Å (6 O), In at 2.21 Å (4 O), In at 2.54 Å (7 O); H at 0.973 Å", "from_the_defect_Å": 0.97, "in_the_perfect_film": "In at 2.06 Å (5 O), In at 2.07 Å (6 O), In at 2.13 Å (6 O)", "moved_from_there_Å": 0.58, "initial-state_shift_in_r²SCAN_eV": 0.88, "of_which_the_change_from_the_perfect_film_eV": 1.11, "shift_with_the_hole_eV": {"r²SCAN": 1.58, "LAK": 1.71, "HSE06": 1.59}}, {"line": "In 3d of atom 0", "is": "a metal with a share of the trapped electrons", "neighbours": "O at 2.13, 2.18, 2.25 and 2.30 Å; nearest metal In at 2.84 Å", "from_the_defect_Å": 4.41, "in_the_perfect_film": "O at 2.06, 2.09, 2.11, 2.20 and 2.24 Å; nearest metal In at 3.27 Å", "moved_from_there_Å": 0.14, "s_electrons_gained_in_r²SCAN": 0.11, "initial-state_shift_in_r²SCAN_eV": 0.43, "of_which_the_change_from_the_perfect_film_eV": 0.37, "shift_with_the_hole_eV": {"r²SCAN": -0.24, "LAK": -0.27, "HSE06": -0.31}}, {"line": "In 3d of atom 19", "is": "a metal with a share of the trapped electrons", "neighbours": "O at 2.07, 2.21, 2.24 and 2.33 Å; nearest metal In at 2.84 Å", "from_the_defect_Å": 2.47, "in_the_perfect_film": "O at 2.05, 2.06, 2.09, 2.11 and 2.31 Å; nearest metal In at 3.21 Å", "moved_from_there_Å": 0.84, "s_electrons_gained_in_r²SCAN": 0.1, "initial-state_shift_in_r²SCAN_eV": 0.28, "of_which_the_change_from_the_perfect_film_eV": 0.7, "shift_with_the_hole_eV": {"r²SCAN": -0.39, "LAK": -0.42, "HSE06": -0.46}}], "other_atoms_within_4_Å": {"columns": "the atom (and its neighbours), its distance from the defect in Å, its initial-state shift in r²SCAN, and the change in that from the perfect film, in eV", "rows": ["O 82 (In4) 2.07 0.04 -0.09", "O 106 (In4, was In3) 2.35 -0.40 0.06", "In 18 (6 O) 2.38 0.38 0.08", "O 143 (In3) 2.56 0.02 -0.04", "In 20 (5 O, was 4 O) 2.76 0.37 -0.33", "In 4 (7 O, was 6 O) 2.88 0.00 0.34", "In 17 (5 O) 2.89 0.20 0.02", "O 134 (In2Ga2) 3.10 0.61 0.18", "O 167 (In3Ga) 3.14 0.26 -0.07", "O 81 (In3Zn) 3.21 -0.07 -0.16", "O 96 (In3Ga) 3.36 0.31 0.10", "In 14 (6 O) 3.38 0.18 0.03", "O 123 (In2Ga) 3.63 0.15 -0.11", "O 131 (In3Zn) 3.89 0.83 0.17", "Ga 53 (5 O) 3.93 0.31 0.06", "O 147 (In3Ga) 3.99 -0.07 0.07"]}, "initial-state_shifts_in_r²SCAN_of_the_cell's_101_O_other_than_a_hydroxyl's": {"mean_change_from_the_perfect_film_of_the_10_within_4_Å_eV": 0.01, "greatest_eV": {"here": 0.91, "at_the_same_sites_in_the_perfect_film": 0.9}, "number_over_+0.8_eV": {"here": 2, "at_the_same_sites_in_the_perfect_film": 1}}, "rough_addition_to_the_shifts_beside_the_defect_if_it_were_alone,_with_no_background_or_free_carriers,_as_a_point_charge_in_the_film's_calculated_static_permittivity_eV": -0.18, "mean_seconds_for_one_hole_on_16_vCPUs,_with_the_last_two_starting_from_r²SCAN's_orbitals": {"the start in PBEsol": 362, "r²SCAN": 593, "LAK": 704, "HSE06": 3440}, "run_times": ["r²SCAN ground state, with core levels and field gradients, in VASP, 2 runs (174 to 175 atoms): 475 to 735 s each on 16 vCPUs (AMD EPYC, Intel Xeon).", "single points with a core hole in r²SCAN, then LAK, then HSE06, in VASP, 3 runs (175 atoms): 4,830 to 5,576 s each on 16 vCPUs (AMD EPYC, Intel Xeon).", "LAK ground state, with core levels and field gradients, in VASP (175 atoms): 1,422 s on 16 vCPUs (AMD EPYC).", "HSE06 ground state, with core levels and field gradients, in VASP (175 atoms): 2,768 s on 16 vCPUs (Intel Xeon)."]}